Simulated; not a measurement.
{"formula": "Ca6TaO8", "space_group": "Fm-3m", "property": "surface energy and work function", "of": {"face": "(1 1 1)", "termination": "half a plane of Ca, with O at 1.37 Å beneath it as cut"}, "method": {"name": "r²SCAN on a slab", "program": "dft", "known_error": "In our r²SCAN tests on four faces of Fe and Ni, work functions were 0.25 to 1.0 eV too low, and Fe's mean surface energy matched measurement; other magnets' are untested."}, "notes": ["The slab was started in the crystal's magnetic order, and no other was tried at the face.", "The surface stress is rough: in our test on one face of a metal, it went from 0.8 to 1.9 N/m with the mesh and the thickness.", "The cut leaves half of one plane on each side, and a face that ends in a whole plane can have very different values.", "The cut breaks 23.1 Ca–O (2.37 to 2.39 Å) bonds per nm², for the two new faces together.", "The slab is bare and stoichiometric. A learned potential (PET-OMat) chose its cut and starting positions, from which r²SCAN relaxed it. A reconstruction may have been missed, and no other thickness was tried.", "The values leave out spin–orbit coupling.", "The remaining notes are on the crystal's structure and ground state.", "Without a U, r²SCAN can turn an insulating oxide or halide with moments into a metal.", "r²SCAN can give a metal moments that are too large, or that the real one lacks, and can choose the wrong order."], "caution": "Some of these results are doubtful; see the notes after them.", "structure": {"cell": {"a": 9.482}, "sites": [["Ca", "24d", 0, 0.25, 0.25], ["Ta", "4a", 0, 0, 0], ["O", "8c", 0.25, 0.25, 0.25], ["O", "24e", 0.2162, 0, 0]], "relaxed_in": "r²SCAN", "starting_structure": "a calculated one from the Alexandria database", "slab": {"atoms": 60, "thickness_A": 10.9, "surface_cell": {"a": 6.71, "b": 11.61, "gamma": 90.0}}}, "values": {"surface_energy_J_per_m2": 0.71, "work_function_eV": null, "tensile_surface_stress_averaged_over_directions_N_per_m": -0.3, "outer_atoms_move_out_from_slab_middle_A": {"Ca": {"least": -0.14, "greatest": -0.03}}}, "ground_state": {"method": "r²SCAN", "program": "dft", "energy_above_hull_meV_per_atom": 77, "magnetic_order": "ferromagnetic", "kind_of_order_is_decided_in_this_method": false}, "notes_on_the_results": {"notes": ["Those differ slightly, which adds to the error of any difference between the runs, and can by itself fail a check.", "The crystal has next to no gap, but the slab has one of 0.81 eV, and its Fermi level is taken at the middle of that. So its levels are unreliable, and aren't given as values.", "By its gap, even the slab's middle seems to have lost the crystal's carriers. So the surface energy and stress may depend on the slab's thickness, and needn't be a thick crystal's.", "The remaining notes are on the crystal's structure and ground state.", "The magnetic order is undecided, since no order with opposed spins was tried.", "The ground state's Fermi level lies about 0.4 eV above a gap of about 4.5 eV, with 1 electron between them for every 15 atoms."]}, "run_times": {"this_property": ["The learned potential PET-OMat, first guess at the structure, which DFT may not use (15 atoms): 9 s on 4 vCPUs (AMD EPYC).", "The learned potential PET-OMat, screening and relaxations of candidate slabs, 3 runs (at most 96 atoms): from 33 s (1 face) to 3.0 min (7 faces) on 16 vCPUs (Intel Xeon), summing to 4.5 min.", "r²SCAN relaxation in a fixed cell (45 atoms, 36 k-points, spin-polarised, cell with vacuum, 7 steps): 18 min on 16 vCPUs (AMD EPYC).", "r²SCAN single point (45 atoms, 81 k-points, spin-polarised, cell with vacuum): 24 s on one H100 GPU.", "r²SCAN single point, 3 runs (15 atoms): from 3.8 min to 7.0 min (both of those: 1,134 k-points, spin-polarised) on 4 vCPUs, summing to 17 min.", "r²SCAN single point, 2 runs (spin-polarised): 2.4 min (60 atoms, 45 k-points, cell with vacuum) and 5.3 min (30 atoms, 540 k-points) on 16 vCPUs.", "r²SCAN single point, 4 runs (spin-polarised): from 7 s (15 atoms, 1,080 k-points) to 11 s (30 atoms, 540 k-points) on one H100 GPU, summing to 37 s.", "r²SCAN relaxation in a fixed cell, 3 runs (60 atoms, 24 k-points, spin-polarised, cell with vacuum): from 2.1 min (6 steps) to 6.9 min (7 steps) on 16 vCPUs, summing to 15 min.", "r²SCAN relaxation in a fixed cell (60 atoms, 24 k-points, spin-polarised, cell with vacuum, 6 steps): 13 s on one H100 GPU.", "r²SCAN single point with band energies, 3 runs (60 atoms, bands at 14 k-points, spin-polarised, cell with vacuum): from 3.5 min to 5.7 min (both of those: 45 k-points) on 16 vCPUs (AMD EPYC), summing to 14 min.", "Together these used 17 vCPU-hours and 74 s of an H100.", "These runs were for 3 cuts of its faces together."]}}